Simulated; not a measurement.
{"formula": "Sc4Cu3Ag", "space_group": "P4/mmm", "property": "surface energy and work function", "of": {"face": "(1 0 0)", "terminations": ["Ag (out of Cu3Ag), with 4 Sc at 1.63 Å beneath it as cut", "3 Cu (out of Cu3Ag), with 4 Sc at 1.63 Å beneath it as cut"]}, "method": {"name": "r²SCAN on a slab", "program": "dft", "known_error": "In our r²SCAN tests, work functions were 0.2 eV too low on average and up to 0.7 (37 faces of 16 crystals), and five elements' mean surface energies within 21% of measurement; compounds' are untested."}, "notes": ["The surface stress is rough: in our test on one face of a metal, it went from 0.8 to 1.9 N/m with the mesh and the thickness.", "The cut shares one plane's atoms unevenly between the two sides, and a face that ends in a whole plane can have very different values.", "The slab's two sides differ, so its energy and stress are their means, and any pair of numbers is in the order of the terminations.", "The slab is bare and stoichiometric. A learned potential (PET-OMat) chose its cut and starting positions, from which r²SCAN relaxed it, with its middle held. A reconstruction may have been missed, and no other thickness was tried."], "values": {"mean_surface_energy_J_per_m2": 1.65, "work_function_eV": [3.71, 4.09], "mean_tensile_surface_stress_averaged_over_directions_N_per_m": 1.2, "outer_atoms_move_out_from_slab_middle_A": [{"Ag": 0.1}, {"Cu": -0.15}]}, "structure": {"cell": {"a": 3.266, "c": 13.267}, "sites": [["Sc", "2g", 0, 0, 0.1211], ["Sc", "2g", 0, 0, 0.3615], ["Cu", "1c", 0.5, 0.5, 0], ["Cu", "2h", 0.5, 0.5, 0.2421], ["Ag", "1d", 0.5, 0.5, 0.5]], "relaxed_in": "r²SCAN", "starting_structure": "a guess, made by putting other elements into another crystal's structure, and relaxing or resizing it with learned potentials", "slab": {"atoms": 32, "thickness_A": 13.1, "surface_cell": {"a": 3.27, "b": 13.27, "gamma": 90.0}}}, "ground_state": {"method": "r²SCAN", "program": "dft", "energy_above_hull_meV_per_atom": 2, "magnetic_order": "none"}, "notes_on_the_results": {"notes": ["The cut breaks 27.7 Sc–Cu (2.80 to 2.81 Å), 9.2 Sc–Ag (2.95 Å), 9.2 Sc–Sc (3.27 Å), 6.9 Cu–Cu (3.27 Å) and 2.3 Ag–Ag (3.27 Å) bonds per nm², for the two new faces together.", "Another cut of this face gives 1.64 J/m², as the mean of its two sides."]}, "run_times": {"this_property": ["The learned potential PET-OMat, first guess at the structure, which DFT may not use (8 atoms): 11 s on 4 vCPUs (AMD EPYC).", "The learned potential PET-OMat, screening and relaxations of candidate slabs, 3 runs (at most 112 atoms): from 92 s (1 face) to 5.0 min (15 faces) on 16 vCPUs (AMD EPYC), summing to 8.2 min.", "r²SCAN relaxation in a fixed cell (8 atoms, 144 k-points, cell with vacuum, 4 steps): 47 s on 4 vCPUs (Intel Xeon).", "r²SCAN relaxation in a fixed cell, 4 runs (cell with vacuum): from 39 s (32 atoms, 36 k-points, 5 steps) to 5.9 min (64 atoms, 24 k-points, 8 steps) on 16 vCPUs, summing to 11 min.", "r²SCAN single point, 4 runs (8 atoms): from 26 s (1,445 k-points) to 1.8 min (1,428 k-points) on 4 vCPUs (Intel Xeon), summing to 4.1 min.", "r²SCAN single point, 5 runs: from 25 s (16 atoms, 714 k-points) to 2.3 min (64 atoms, 34 k-points, cell with vacuum) on 16 vCPUs, summing to 7.2 min.", "Together these used 7.4 vCPU-hours.", "These runs were for 5 cuts of its faces together."]}}